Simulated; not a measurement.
{"formula": "SrO", "space_group": "Fm-3m", "property": "the optical frequencies, with the atoms that move in each", "method": {"name": "lattice dynamics at Γ, starting from the crystal as relaxed in SCAN", "program": "VASP 6.6.1", "run_in": "SCAN", "as_run": ["VASP calculated the vibrations at Γ from displacements in SCAN, for the relaxed crystal."], "in_general": "The harmonic frequencies at the zone centre of the primitive cell are calculated in the ground state's own method and magnetic order, for a metal or an insulator. They leave out the longitudinal shift, anharmonicity and the rest of the zone, so they can't show that a crystal is stable. Against 15 or more crystals' measurements, r²SCAN's and HSE06's highest frequency was typically 2 or 3% off, more if soft. Our DFT code gives the force constants, or VASP the forces on displaced atoms, from which our own scripts take them. The scripts impose the crystal's symmetry and the acoustic sum rule, and find the modes."}, "notes": ["VASP calculated the vibrations at Γ from displacements in SCAN, for the relaxed crystal."], "structure": {"cell": {"a": 5.142}, "sites": [["Sr", "4a", 0, 0, 0], ["O", "4b", 0.5, 0.5, 0.5]], "relaxed_in": "SCAN", "starting_structure": "a measured one from the Crystallography Open Database"}, "values": {"lowest_optical_vibration_at_Γ_in_cm⁻¹": 235, "highest_vibration_at_Γ_without_the_longitudinal_shift_in_cm⁻¹": 235}, "notes_on_the_results": {"notes": ["Optical vibrations at Γ in cm⁻¹: 235 (×3). Its kinetic energy is 85% O and 15% Sr. In a polar crystal these are the transverse frequencies.", "Each element's frequency in cm⁻¹, if one of its atoms moved in every primitive cell, all in step, with the other atoms held, as a root mean square over sites and directions: Sr 92 and O 216. That leaves out the forces between an atom and its own copies, the nearest 3.6 Å away, so an atom that moved alone could be far faster. The root mean square of all the frequencies at Γ, with the three acoustic ones as zero, is 166 cm⁻¹."]}, "run_times": {"this_calculation": ["VASP, SCAN forces in one displaced cell for Γ phonons, 4 runs (2 atoms, 7×7×7 k-mesh): 30 to 36 s each on 16 vCPUs (AMD EPYC), summing to 2.2 min."]}}